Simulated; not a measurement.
{"formula": "C18H14N8", "space_group": "P-1", "property": "spin–orbit splittings at the band edges", "method": {"name": "r²SCAN with spin–orbit coupling", "program": "dft", "known_error": "In our tests on 11 semiconductors with no atom heavier than tellurium, r²SCAN's split-off energies were typically 5% under the measured ones (in Carrier and Wei, arXiv:cond-mat/0403409), while its gaps are usually too narrow, and its spin splittings have had only one test against measurement (Sakano et al., arXiv:1205.3005)."}, "notes": ["The bands, and so the gap, were made self-consistent with spin–orbit coupling, with no atom moved.", "The crystal has an inversion, which with time reversal keeps every level twofold, so no band's spins are split.", "Coordinates of k are in the reciprocal axes of the conventional cell.", "The remaining notes are on the crystal's structure and ground state.", "In a crystal of molecules, the gap in r²SCAN+rVV10 was typically 35 to 45% narrower than by G₀W₀ in our tests."], "structure": {"cell": {"a": 6.291, "b": 6.72, "c": 9.668, "alpha": 78.58, "beta": 76.79, "gamma": 80.24}, "sites": [["C", "2i", 0.0088, 0.0233, 0.1939], ["C", "2i", 0.1557, 0.433, 0.832], ["C", "2i", 0.1902, 0.5654, 0.7031], ["C", "2i", 0.2221, 0.932, 0.1592], ["C", "2i", 0.257, 0.7933, 0.2841], ["C", "2i", 0.286, 0.0272, 0.5839], ["C", "2i", 0.301, 0.4752, 0.9102], ["C", "2i", 0.3639, 0.1828, 0.4757], ["C", "2i", 0.4251, 0.8428, 0.6062], ["H", "2i", 0.0909, 0.866, 0.8697], ["H", "2i", 0.0389, 0.3241, 0.865], ["H", "2i", 0.1148, 0.5965, 0.6099], ["H", "2i", 0.261, 0.3275, 0.457], ["H", "2i", 0.3343, 0.9589, 0.057], ["H", "2i", 0.327, 0.4055, 1.0169], ["H", "2i", 0.4047, 0.6932, 0.3027], ["N", "2i", 0.0789, 0.7963, 0.3885], ["N", "2i", 0.0728, 0.0607, 0.6674], ["N", "2i", 0.3499, 0.6749, 0.7089], ["N", "2i", 0.4192, 0.6229, 0.8358]], "relaxed_in": "r²SCAN+rVV10", "starting_structure": "a measured one from the Crystallography Open Database"}, "values": {"r²SCAN_gap_without_the_coupling_eV": 3.4, "r²SCAN_gap_with_the_coupling_eV": 3.4, "valence_top_at": "zone-boundary point k = (0, 0.5, 0)", "conduction_bottom_at": "zone-boundary point k = (0, 0.5, 0)", "valence_spin_splitting_meV": 0, "valence_spin_splitting_coefficient_α_eV_Å": 0, "conduction_spin_splitting_meV": 0, "conduction_spin_splitting_coefficient_α_eV_Å": 0}, "ground_state": {"method": "r²SCAN+rVV10", "program": "dft", "energy_above_hull_meV_per_atom": 291, "magnetic_order": "none"}, "notes_on_the_results": {"notes": ["Without the coupling, neither edge is a threefold level that lies clear of the other bands, so no split-off energy is given.", "The remaining notes are on the crystal's structure and ground state.", "Its volume ends 7% smaller than in the measured structure from which it began. The calculation leaves out thermal and zero-point expansion."]}, "run_times": {"this_property": ["r²SCAN single point, 2 runs (40 atoms): 4 s (32 k-points) and 9 s (120 k-points) on 16 vCPUs (AMD EPYC).", "r²SCAN single point with band energies, 2 runs (40 atoms, 32 k-points): 10 s (bands at 30 k-points) and 17 s (bands at 77 k-points) on 16 vCPUs (AMD EPYC).", "r²SCAN+SOC single point with band energies (40 atoms, 32 k-points, with a search for the band edges over many further k-points): 20 s on 16 vCPUs (AMD EPYC).", "Together these used 16 vCPU-minutes."]}}